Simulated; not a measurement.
{"formula": "AuVTe4", "space_group": "P2/m", "property": "band gap", "method": {"name": "HSE06, without phonons or spin–orbit coupling", "program": "dft", "known_error": "In our tests HSE06 left no gap in two magnets that are measured to have one of about 1 eV or more."}, "notes": ["The calculation keeps the crystal's symmetry, so it could miss a gap that needs orbitals or charges to order, or atoms to pair.", "The remaining notes are on the crystal's structure and ground state.", "r²SCAN+rVV10 can give a metal moments that are too large, or that the real one lacks, and can choose the wrong order."], "values": {"band_gap_eV": 0.0}, "structure": {"cell": {"a": 5.625, "b": 3.959, "c": 7.486, "beta": 89.15}, "sites": [["Au", "1a", 0, 0, 0], ["V", "1f", 0, 0.5, 0.5], ["Te", "2m", 0.3031, 0, 0.6219], ["Te", "2n", 0.2255, 0.5, 0.169]], "relaxed_in": "r²SCAN+rVV10", "starting_structure": "a calculated one, made by putting other elements into a structure from the Materials Project or the Crystallography Open Database and relaxing it with the learned potential PET-OMat"}, "ground_state": {"method": "r²SCAN+rVV10", "program": "dft", "energy_above_hull_meV_per_atom": 34, "band_gap_eV": 0.0, "band_gap_with_spin_orbit_eV": 0.0, "magnetic_order": "antiferromagnetic"}, "notes_on_the_results": {"notes": ["The bands touch, cross or nearly do, so any gap is under 0.05 eV.", "The band edges aren't followed once the gap has closed, so how far the bands overlap or have crossed is unknown.", "The remaining notes are on the crystal's structure and ground state.", "Spin–orbit coupling takes the ground state's density of states at the Fermi level from 0.25 to 0.43 per eV per atom."]}, "run_times": {"this_property": ["HSE06 single point with band energies (12 atoms, 48 k-points, bands at 9 k-points, spin-polarised): 3.3 min on 16 vCPUs (AMD EPYC).", "PBEsol+U single point, 2 runs (12 atoms, 12 k-points, spin-polarised): 10 to 12 s each on 4 vCPUs (AMD EPYC).", "PBEsol+U search for the lowest filling of the orbitals (12 atoms, 12 k-points, spin-polarised, light settings): 40 s on 4 vCPUs (AMD EPYC).", "HSE06 single point (12 atoms, 48 k-points, spin-polarised): 11 min on 16 vCPUs (AMD EPYC).", "Together these used 3.9 vCPU-hours."]}}